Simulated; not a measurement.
{"formula": "FeTiO3", "space_group": "P1", "property": "lattice thermal conductivity", "of": {"temperature_K": 600}, "method": {"name": "the phonons' Boltzmann equation with three-phonon, four-phonon and isotope scattering but none by spins, and wave-like tunnelling between branches, on forces from r²SCAN+U", "program": "The DFT code, phono3py 4.13 and FourPhonon 1.3, with our own scripts for the force constants", "known_error": "Our test against measurement left out runs that failed such a check."}, "notes": ["Those differ slightly, which adds to the error of any difference between the runs, and can by itself fail a check.", "The forces are those of the antiferromagnetic state that was calculated, at 0 K. Heat that the spins carry is left out, and so is their scattering of phonons. That scattering would lower the lattice's part, above all where the spins are disordered. In our test at 300 K, MnF₂, MnO and MnTe, and NiO and Fe₂O₃ with a U, came out at 0.7 to 1.4 times their measured conductivities, but Cr₂O₃ at 3.4 times.", "An element's sites are numbered in the order in which the structure lists them.", "Wavevectors q are in the reciprocal axes of the conventional cell.", "The remaining notes are on the crystal's structure and ground state.", "The crystal's structure is within 0.1 Å of space group P-1.", "In our tests on oxides, the gap in r²SCAN with a U missed measured ones by 0.5 eV on average, and was about as often too wide as too narrow.", "r²SCAN+U can choose the wrong magnetic order, or give one to a crystal that really has none.", "With a U, an order of the d orbitals can distort a crystal far more than it really does."], "caution": "Some of these results are doubtful; see the notes after them.", "structure": {"cell": {"a": 5.078, "b": 5.108, "c": 5.515, "alpha": 63.23, "beta": 89.99, "gamma": 60.24}, "sites": [["Fe", "1a", 0, 0, 0], ["Fe", "1a", 0.2948, 0.4211, 0.8707], ["Ti", "1a", 0.5012, 0.002, 0.497], ["Ti", "1a", 0.791, 0.4189, 0.3739], ["O", "1a", 0.0817, 0.2237, 0.1917], ["O", "1a", 0.2027, 0.1983, 0.6662], ["O", "1a", 0.426, 0.4856, 0.2057], ["O", "1a", 0.585, 0.5438, 0.6675], ["O", "1a", 0.6947, 0.8758, 0.2057], ["O", "1a", 0.8633, 0.9314, 0.6752]], "relaxed_in": "r²SCAN+U (U = 2.5 eV on Fe and 1.4 eV on Ti)", "starting_structure": "a measured one from the Crystallography Open Database"}, "values": {"conductivity_W_per_m_K": null}, "ground_state": {"method": "r²SCAN+U", "program": "dft", "energy_above_hull_meV_per_atom": 0, "magnetic_order": "antiferromagnetic"}, "notes_on_the_results": {"notes": ["The conductivity isn't settled, since the fitted force constants miss the cubic forces by 31.0%, where the limit is 25%. That is a failure of the fit, which in a magnet or a metal can come of the electrons changing their state as the atoms move.", "The solution itself came to 3.79 W/(m K), as a mean over directions. That and the figures below may be far off, and count as no values. The force constants were fitted to the forces in 142 randomly displaced supercells, with Born charges found by perturbation theory with PBEsol+U, on the crystal as relaxed in that, with a U of 3.5 eV on Fe.", "By direction, the solution came to 4.00 W/(m K) along a, 4.04 along b and 3.67 along c, and its principal values are 3.33, 3.96 and 4.07. The lowest lies 13° from the normal to a and b.", "The heat capacity is 3.63 MJ/(m³ K). In displacements as large as classical thermal motion's, the cubic forces are 23% of the harmonic ones. The strongest bonds set that figure, which says little of a loosely held atom. Over all the modes, most of which carry little heat, the phonons' widths are on average 5.9% of their frequencies. Four-phonon collisions make 9% of the scattering of those that carry the heat.", "Half of the heat is carried by phonons below 77 cm⁻¹, and nine tenths below 241, in a spectrum that reaches 750. Half is carried by free paths of over 14 nm, in modes that hold 0.58% of the heat capacity. Half is carried by phonons that are faster than 3.7 km/s, and half by those that live longer than 3.1 ps. These medians follow whichever modes still carry the heat, so more scattering can raise them.", "By frequency, in steps of 50 cm⁻¹ from zero, the shares of the heat are 18, 44, 19, 5, 4, 2, 1 and 1%, with 5% above 400. By branch, counted from the lowest at each wavevector, the first 6 carry 21, 29, 31, 1, 1 and 2%, and the other 24 together 15%.", "These are the 8 modes with the largest shares of the heat on this mesh of 891 wavevectors, each with its number of equivalent wavevectors, its frequency, speed and lifetime, and their joint share: branch 3 at q = (1/11, 0, 0), ×2, 58 cm⁻¹, 7.8 km/s, 13 ps, 4.1%; branch 3 at q = (0, 0, 1/9), ×2, 56 cm⁻¹, 7.0 km/s, 15 ps, 4.0%; branch 3 at q = (1/11, 1/9, 0), ×2, 64 cm⁻¹, 7.8 km/s, 11 ps, 3.6%; branch 3 at q = (0, 1/9, 1/9), ×2, 70 cm⁻¹, 7.8 km/s, 8.5 ps, 2.9%; branch 2 at q = (1/11, 0, −1/9), ×2, 35 cm⁻¹, 4.0 km/s, 22 ps, 1.8%; branch 2 at q = (1/11, 1/9, 1/9), ×2, 35 cm⁻¹, 3.8 km/s, 20 ps, 1.6%; branch 1 at q = (0, 1/9, 0), ×2, 34 cm⁻¹, 3.9 km/s, 18 ps, 1.4%; branch 3 at q = (1/11, 1/9, 1/9), ×2, 71 cm⁻¹, 7.7 km/s, 4.3 ps, 1.3%. The modes nearest Γ also stand for the longer waves that the mesh misses, so their shares, and those of the lowest frequencies, depend on the mesh.", "It would be 8% higher without four-phonon scattering, the same with one isotope of each element, and the same by relaxation times. Tunnelling between modes gives 23% of it, or 0.86 W/(m K), which is left out of the shares of the heat above. Our own correction for the longest sound waves, which phono3py's mesh samples poorly, gives 12% of the conductivity. In grains of 100 nm, whose walls scatter every phonon, it is 3.16 W/(m K), or 83% as much. Of the heat in those grains, tunnelling aside, half is carried below 93 cm⁻¹ and nine tenths below 276, and the lowest three branches carry 76%. With the bulk crystal's tunnelling, the conductivity within such a grain is 3.33 W/(m K) along a, 3.41 along b and 3.06 along c. Tunnelling isn't calculated again for the mean values without four-phonon scattering, with one isotope of each element and in grains, but is held at 0.86 W/(m K).", "By the fitted force constants, the lowest optical mode at Γ is 170 cm⁻¹, with 85% of its kinetic energy on Fe (43% on Fe1 and 42% on Fe2) and 13% on Ti; and the lowest mode of the waves that double the cell, at q = (0, 0, 1/2), is 97 cm⁻¹, with 48% of its kinetic energy on Ti (25% on Ti1 and 23% on Ti2), 32% on O and 20% on Fe (14% on Fe2).", "At 600 K its phonons are strongly damped. Heat then also shifts their frequencies, which is left out, and can change the value by a third or more.", "A separate calculation of its harmonic spectrum, by frozen waves, found no imaginary mode at its own wavevectors.", "The remaining notes are on the crystal's structure and ground state.", "The crystal's relaxation began in space group R-3 with 10 atoms in the primitive cell, and didn't keep that symmetry."]}, "run_times": {"this_property": ["Drawing of randomly displaced supercells: 3 s on 4 vCPUs (AMD EPYC).", "r²SCAN+U single point, 139 runs (spin-polarised): from 55 s (60 atoms, 2×2×2 k-mesh) to 17 min (100 atoms, 18 k-points) on 16 vCPUs, summing to 8.6 h.", "r²SCAN+U single point, 2 runs (spin-polarised): 12 min (60 atoms, 2×2×2 k-mesh) and 41 min (80 atoms, 6 k-points) on 16 vCPUs (AMD EPYC).", "r²SCAN+U single point, 5 runs (spin-polarised): from 24 min (80 atoms, 8 k-points) to 45 min (100 atoms, 8 k-points) on 32 vCPUs, summing to 2.9 h.", "r²SCAN+U single point, with its SCF unconverged, 5 runs (spin-polarised): from 9.9 min (80 atoms, 8 k-points) to 21 min (100 atoms, 8 k-points) on 16 vCPUs (AMD EPYC), summing to 84 min.", "PBEsol+U single point, 4 runs (20 atoms, spin-polarised): from 15 s (24 k-points, light settings) to 35 s (48 k-points) on 4 vCPUs (AMD EPYC), summing to 1.7 min.", "PBEsol+U search for the lowest filling of the orbitals, 2 runs (20 atoms, 18 k-points, spin-polarised, light settings): 21 to 71 s each on 4 vCPUs (AMD EPYC).", "PBEsol+U relaxation, 2 runs (20 atoms, spin-polarised): 39 s (48 k-points, 9 steps) and 66 s (192 k-points, 2 steps) on 16 vCPUs (AMD EPYC).", "PBEsol+U single point with band energies, 2 runs (20 atoms, 192 k-points, spin-polarised): 32 s (bands at 45 k-points) and 46 s (bands at 133 k-points) on 16 vCPUs (AMD EPYC).", "PBEsol+U DFPT permittivity and Born charges with their ground state (20 atoms, 80 k-points, 96-point k-mesh for the field's response in a reduced basis, spin-polarised): 5.3 min on 16 vCPUs (AMD EPYC).", "phono3py and FourPhonon, phonon Boltzmann transport with three-phonon scattering and randomly sampled four-phonon processes, after a fit of force constants to given forces (10 atoms, 891 three-phonon q-points): 19 min on 16 vCPUs (Intel Xeon).", "Together these used 274 vCPU-hours."]}}